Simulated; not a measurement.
{"formula": "InGaBr3", "space_group": "P2_1/c", "property": "orbital make-up of the electronic states", "method": {"name": "r²SCAN+rVV10, with Löwdin's projections of the states", "program": "our DFT code", "known_error": "In our tests on 61 crystals, our DFT code and VASP agreed within 0.05 eV on a centre and 1 point on a share nine times in ten, but another choice of orbitals often changes a share by 10 to 60% of itself, and typically moves a centre by 0.1 eV, or by 0.3 for an early metal's d and 0.7 for a metal's p."}, "notes": ["Our DFT code projects the states on free atoms' orbitals, made orthogonal by Löwdin's method, and our own script averages over energy, so counts and shares are approximate.", "A shell's centre is the mean energy of the middle 80% of its filled states, over all its element's atoms, and its marks are the means around their 10% and 90% points. Its count includes its share of the bonds, so a formally empty shell has one too.", "Energies are from the valence-band top, and states are counted down to −17 eV. A shell may have gaps between its marks, so its centre is a mean and needn't be a level. Weight in a distant band can pull a mark far out, and the centre too.", "The shares of the highest filled and the lowest empty state are means over any states that are degenerate with them. Those within 0.3 eV can differ, since a flatter band nearby can outweigh that state.", "The rest of the states lies in shells that aren't named, such as most elements' outer s, or in no orbital, as between the atoms.", "These states are calculated without spin–orbit coupling, which would split Br 4p and In 5p.", "The remaining notes are on the crystal's structure and ground state.", "The gap of a halide in r²SCAN+rVV10 is typically 25 to 35% too narrow, by our tests."], "values": {"filled_shells": {"In 5s": {"electrons_per_atom": 1.9, "centre_eV": -2.27, "lower_mark_eV": -4.4, "upper_mark_eV": -0.2}, "In 5p": {"electrons_per_atom": 0.8, "centre_eV": null, "lower_mark_eV": null, "upper_mark_eV": -1.5}, "Ga 4s": {"electrons_per_atom": 1.1, "centre_eV": -6.53, "lower_mark_eV": -13.1, "upper_mark_eV": -2.1}, "Ga 4p": {"electrons_per_atom": 1.7, "centre_eV": null, "lower_mark_eV": null, "upper_mark_eV": -1.1}, "Br 4p": {"electrons_per_atom": 5.3, "centre_eV": -2.45, "lower_mark_eV": -4.4, "upper_mark_eV": -1.1}}, "shares_within_0.3_eV_of_the_valence_band_top_percent": {"Br 4p": 54, "In 5s": 33, "Ga 4p": 6, "Ga 4s": 4, "In 5p": 2, "the rest": 2}, "shares_within_0.3_eV_of_the_conduction_band_bottom_percent": {"In 5p": 31, "Ga 4s": 27, "Br 4p": 24, "Ga 4p": 7, "the rest": 10}, "shares_of_the_highest_filled_state_percent": {"Br 4p": 55, "In 5s": 32, "Ga 4p": 6, "Ga 4s": 4, "In 5p": 1, "the rest": 1}, "shares_of_the_lowest_empty_state_percent": {"In 5p": 53, "Ga 4s": 16, "Br 4p": 15, "Ga 4p": 5, "the rest": 10}}, "structure": {"cell": {"a": 7.148, "b": 8.701, "c": 12.293, "beta": 122.23}, "sites": [["In", "4e", 0.1989, 0.1287, 0.2481], ["Ga", "4e", 0.1351, 0.5959, 0.0608], ["Br", "4e", 0.0483, 0.1784, 0.9269], ["Br", "4e", 0.331, 0.6881, 0.9665], ["Br", "4e", 0.3989, 0.507, 0.2731]], "relaxed_in": "r²SCAN+rVV10", "starting_structure": "a calculated one from the Open Quantum Materials Database"}, "ground_state": {"method": "r²SCAN+rVV10", "program": "our DFT code", "energy_above_hull_meV_per_atom": 0, "magnetic_order": "none"}, "notes_on_the_results": {"notes": ["Part of In 5p lies far down, among the s bands, which pull its lower mark down to −14.9 eV, and can pull its centre too, which comes out at −4.28 eV, so neither is given as a value.", "Part of Ga 4p lies far down, among the s bands, which pull its lower mark down to −14.9 eV, and can pull its centre too, which comes out at −5.33 eV, so neither is given as a value."]}, "run_times": {"this_property": ["Our DFT code, r²SCAN+rVV10 single point with density of states (20 atoms, 36 k-points, 336-point k-mesh for the density of states): 39 s on 16 vCPUs (AMD EPYC)."]}}